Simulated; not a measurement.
{"formula": "ScZr2Bi", "space_group": "Cmcm", "property": "orbital make-up of the electronic states", "method": {"name": "r²SCAN, with Löwdin's projections of the states", "program": "our DFT code", "known_error": "In our tests on 61 crystals, our DFT code and VASP agreed within 0.05 eV on a centre and 1 point on a share nine times in ten, but another choice of orbitals often changes a share by 10 to 60% of itself, and typically moves a centre by 0.1 eV, or by 0.3 for an early metal's d and 0.7 for a metal's p."}, "notes": ["Our DFT code projects the states on free atoms' orbitals, made orthogonal by Löwdin's method, and our own script averages over energy, so counts and shares are approximate.", "A shell's centre is the mean energy of the middle 80% of its filled states, over all its element's atoms, and its marks are the means around their 10% and 90% points. Its count includes its share of the bonds, so a formally empty shell has one too.", "Energies are from the Fermi level, and states are counted down to −17 eV. A shell may have gaps between its marks, so its centre is a mean and needn't be a level. Weight in a distant band can pull a mark far out, and the centre too.", "Densities of states are of both spins, and are converged to about 5%, except beside narrow peaks and in dips. Those at the Fermi level are averaged over about 0.1 eV, so beside a steep edge they take in its tail.", "The rest of the states lies in shells that aren't named, such as most elements' outer s, or in no orbital, as between the atoms. Most metals' empty p shells aren't projected on, so their neighbours' counts and shares take in part of that weight.", "The d shell of Sc is wide enough to take in part of the neighbours' states, so its weight in the filled states and at the Fermi level can be too high.", "These states are calculated without spin–orbit coupling, which would split Bi 6p."], "values": {"filled_shells": {"Sc 3d": {"electrons_per_atom": 1.8, "centre_eV": -1.68, "lower_mark_eV": -5.2, "upper_mark_eV": -0.1}, "Zr 4d": {"electrons_per_atom": 3.1, "centre_eV": -1.47, "lower_mark_eV": -3.2, "upper_mark_eV": -0.4}, "Bi 6s": {"electrons_per_atom": 1.6, "centre_eV": -11.64, "lower_mark_eV": -12.0, "upper_mark_eV": -10.4}, "Bi 6p": {"electrons_per_atom": 3.9, "centre_eV": -3.29, "lower_mark_eV": -4.7, "upper_mark_eV": -1.6}}, "states_at_the_fermi_level_per_eV_per_atom": 0.92, "mean_states_per_eV_per_atom_in_ranges_from_the_fermi_level": {"−1.5 to 0 eV": 0.81, "−0.3 to 0 eV": 0.87, "0 to 0.3 eV": 0.82, "0 to 1.5 eV": 0.98}, "shares_at_the_fermi_level_percent": {"Zr 4d": 45, "Sc 3d": 43, "Bi 6p": 3, "the rest": 9}, "states_at_the_fermi_level_per_eV_per_atom_of_its_element": {"Sc 3d": 1.59, "Zr 4d": 0.82, "Bi 6s": 0.01, "Bi 6p": 0.094}}, "structure": {"cell": {"a": 4.31, "b": 20.961, "c": 4.32}, "sites": [["Sc", "4c", 0, 0.1894, 0.25], ["Zr", "4c", 0, 0.5547, 0.25], ["Zr", "4c", 0, 0.9445, 0.25], ["Bi", "4c", 0, 0.3314, 0.25]], "relaxed_in": "r²SCAN", "starting_structure": "a calculated one from the Alexandria database"}, "ground_state": {"method": "r²SCAN", "program": "our DFT code", "energy_above_hull_meV_per_atom": 0, "magnetic_order": "none"}, "notes_on_the_results": {"notes": ["Within 1.5 eV of the Fermi level the density of states, per eV and atom and averaged over about 0.1 eV, is highest (1.36) at the upper end of that range. Within 1.5 eV of the Fermi level it is lowest (0.44) at −0.35 eV."]}, "run_times": {"this_property": ["Our DFT code, r²SCAN single point with density of states (8 atoms, 648 k-points, 3,840-point k-mesh for the density of states): 36 s on 16 vCPUs (AMD EPYC)."]}}